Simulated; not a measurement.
{"formula": "TaCo2", "space_group": "P6_3/mmc", "property": "phonon spectrum", "method": {"name": "harmonic phonons by finite displacements in r²SCAN", "program": "Our DFT code for the forces and phonopy 4.13 for the interpolation, with our own scripts for the force constants and sums", "known_error": "In our tests of r²SCAN, 11 of 136 crystals with a measured structure had an imaginary mode, and in 7 crystals whose lowest mode was at 20i to 73i cm⁻¹, VASP's lay within 9 cm⁻¹ of it."}, "notes": ["The force constants are from frozen waves at 4 distinct wavevectors, on a superlattice that is at least 9 Å across.", "The electrons are smeared by 0.15 eV, which weakens any anomaly that comes from the Fermi surface.", "The zone's boundary is listed only where a wave doubles the cell.", "The k-points can move a metal's low modes far: in our tests a denser mesh raised one by half in one metal, and made a large imaginary one real in another.", "The dispersion's lines are in the reciprocal axes of the conventional cell, and run from Γ up to the wave that doubles the primitive cell. A point with * is interpolated, which is least sure for the lowest branches, and can make a real mode imaginary. On a superlattice under 10 Å across, a low mode with * can be off by half or more, as one was in our test of HfVGe.", "A negative frequency is an imaginary one.", "The values leave out spin–orbit coupling.", "The remaining notes are on the crystal's structure and ground state.", "r²SCAN puts the magnetic metals Cr, Fe and Co too low in energy beside many of their compounds, so one that has been made can seem unstable, most of all where that element is among its competing phases.", "r²SCAN can give a metal moments that are too large, or that the real one lacks, and can choose the wrong order."], "caution": "Some of these results are doubtful; see the notes after them.", "values": {"has_imaginary_modes": null, "most_imaginary_frequency_cm-1": null, "most_imaginary_at": null, "highest_frequency_cm-1": null, "optical_frequencies_at_gamma_cm-1": null, "frequencies_at_zone_boundary_cm-1": null, "dispersion_cm-1": null, "density_of_states": null, "mean_frequency_cm-1": null, "zero_point_energy_meV_per_atom": null, "vibrational_entropy_J_per_K_mol_atoms": null, "isochoric_heat_capacity_J_per_K_mol_atoms": null}, "structure": {"cell": {"a": 4.784, "c": 7.766}, "sites": [["Ta", "4f", "1/3", "2/3", 0.0584], ["Co", "2a", 0, 0, 0], ["Co", "6h", 0.8297, 0.6594, 0.25]], "relaxed_in": "r²SCAN", "starting_structure": "a calculated one from the Materials Project"}, "ground_state": {"method": "r²SCAN", "program": "our DFT code", "energy_above_hull_meV_per_atom": 38, "magnetic_order": "ferromagnetic", "kind_of_order_is_decided_in_this_method": false}, "notes_on_the_results": {"notes": ["The imaginary modes weren't calculated again with more k-points, although too few can make one where the bands are steep.", "There are imaginary modes at 1 of the 4 wavevectors that were calculated. The lowest calculated mode is 230i cm⁻¹ at Γ. It has 93% of its kinetic energy on Co, and moves the atoms mostly along c. Co moves furthest. So in r²SCAN the crystal would distort at 0 K, but that functional can invent such a mode in a magnetic metal. In our test it gave a stable ferromagnet (hcp Co) a mode of about 250i cm⁻¹ in two codes, where PBEsol has a real one at 266 cm⁻¹. Only one calculated wavevector has an imaginary mode, and a large one, as in that test. So it may well be invented, and no number here counts as a value.", "The sums over the modes don't count as values, since they need every mode to be real. With every imaginary mode, which is 0.5% of all, taken as a real one of the same size, the sums over the zone give a mean frequency of 169 cm⁻¹, a zero-point energy of 31.4 meV per atom, and at 298 K an entropy of 33.8 and a heat capacity of 23.4 J/(K·mol of atoms).", "The forces are those of its calculated ferromagnetic order at 0 K.", "The remaining notes are on the crystal's structure and ground state.", "Another structure of this formula, one built by analogy in space group I4/mmm, lies 16 meV per atom below the crystal.", "The magnetic order is undecided, since the lowest states are too close to rank with confidence."]}, "run_times": {"this_property": ["Our DFT code, r²SCAN single point (12 atoms, 600 k-points, spin-polarised): 59 s on 4 vCPUs (AMD EPYC).", "Our DFT code, r²SCAN single point, 22 runs (spin-polarised): from 1.9 min (12 atoms, 600 k-points) to 7.2 min (24 atoms, 300 k-points) on 16 vCPUs (AMD EPYC), summing to 1.7 h.", "phonopy, phonon spectrum and thermal properties from given force constants (12 atoms): 2 s on 4 vCPUs (AMD EPYC).", "phonopy, phonon density of states from given force constants (12 atoms): 2 s on 4 vCPUs (AMD EPYC).", "phonopy, phonon dispersion from given force constants (12 atoms): 2 s on 4 vCPUs (AMD EPYC).", "Together these used 28 vCPU-hours."]}}